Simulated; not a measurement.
{"formula": "NH4SbCl6", "space_group": "C2/c", "property": "spin–orbit splittings at the band edges", "method": {"name": "r²SCAN with spin–orbit coupling", "program": "dft", "known_error": "In our tests on 11 semiconductors with no atom heavier than tellurium, r²SCAN's split-off energies were typically 5% under the measured ones (in Carrier and Wei, arXiv:cond-mat/0403409), while its gaps are usually too narrow, and its spin splittings have had only one test against measurement (Sakano et al., arXiv:1205.3005)."}, "notes": ["The bands, and so the gap, were made self-consistent with spin–orbit coupling, with no atom moved.", "The crystal has an inversion, which with time reversal keeps every level twofold, so no band's spins are split.", "The remaining notes are on the crystal's structure and ground state.", "In a crystal of molecules, the gap in r²SCAN+rVV10 was typically 35 to 45% narrower than by G₀W₀ in our tests."], "structure": {"cell": {"a": 11.952, "b": 6.213, "c": 11.878, "beta": 99.92}, "sites": [["N", "4e", 0, 0.0964, 0.25], ["H", "8f", 0.0261, 0.0007, 0.3198], ["H", "8f", 0.0663, 0.1911, 0.2347], ["Sb", "4c", 0.25, 0.25, 0], ["Cl", "8f", 0.0785, 0.3907, 0.8902], ["Cl", "8f", 0.1475, 0.0651, 0.5345], ["Cl", "8f", 0.2052, 0.4135, 0.1695]], "relaxed_in": "r²SCAN+rVV10", "starting_structure": "a measured one from the Crystallography Open Database"}, "values": {"r²SCAN_gap_without_the_coupling_eV": 2.51, "r²SCAN_gap_with_the_coupling_eV": 2.52, "valence_top_at": "Γ", "conduction_bottom_at": "Γ", "valence_spin_splitting_meV": 0, "valence_spin_splitting_coefficient_α_eV_Å": 0, "conduction_spin_splitting_meV": 0, "conduction_spin_splitting_coefficient_α_eV_Å": 0}, "ground_state": {"method": "r²SCAN+rVV10", "program": "dft", "energy_above_hull_meV_per_atom": 0, "magnetic_order": "none"}, "notes_on_the_results": {"notes": ["Without the coupling, neither edge is a threefold level that lies clear of the other bands, so no split-off energy is given."]}, "run_times": {"this_property": ["r²SCAN single point (24 atoms, 24 k-points): 13 s on 4 vCPUs (Intel Xeon).", "r²SCAN single point (24 atoms, 100 k-points): 10 s on 16 vCPUs (Intel Xeon).", "r²SCAN single point with band energies (24 atoms, 24 k-points, bands at 78 k-points): 8 s on 16 vCPUs (AMD EPYC).", "r²SCAN single point with band energies (24 atoms, 24 k-points, bands at 5 k-points): 13 s on 4 vCPUs (Intel Xeon).", "r²SCAN+SOC single point with band energies (24 atoms, 24 k-points, with a search for the band edges over many further k-points): 38 s on 16 vCPUs (Intel Xeon).", "Together these used 17 vCPU-minutes."]}}